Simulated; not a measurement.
{"formula": "MgZr5In6", "space_group": "C2/m", "property": "plasma frequency and Fermi velocity", "method": {"name": "r²SCAN", "program": "The DFT code and BoltzTraP2 26.3.1", "known_error": "In our tests on 28 metals, its plasma frequencies missed the measured ones by 13% in the median and were mostly too high, most of all in the magnets Fe and FeSn, at 1.7 and 2.6 times the measured."}, "notes": ["BoltzTraP2 interpolated the bands from 4700 irreducible k-points. The sums over the Fermi surface are at 300 K, without spin–orbit coupling. The plasma frequency is Drude's, unscreened. All electrons are taken to have one mean free path λ, which isn't calculated. Correlations that make electrons heavier are left out."], "values": {"plasma_frequency_eV": 2.81, "rms_fermi_velocity_1e5_m_per_s": 3.64, "resistivity_times_mean_free_path_1e-16_ohm_m2": 25.1, "lowest_plasma_frequency_eV": 2.25, "highest_plasma_frequency_eV": 3.29, "resistivity_times_mean_free_path_along_best_axis_1e-16_ohm_m2": 19.8, "resistivity_times_mean_free_path_along_worst_axis_1e-16_ohm_m2": 36.6}, "structure": {"cell": {"a": 15.319, "b": 6.277, "c": 5.452, "beta": 89.81}, "sites": [["Mg", "2a", 0, 0, 0], ["Zr", "2b", 0, 0.5, 0], ["Zr", "4i", 0.1648, 0, 0.3161], ["Zr", "4i", 0.3318, 0, 0.6672], ["In", "4h", 0, 0.2488, 0.5], ["In", "8j", 0.1654, 0.249, 0.8285]], "relaxed_in": "r²SCAN", "starting_structure": "a calculated one from the Alexandria database"}, "ground_state": {"method": "r²SCAN", "program": "dft", "energy_above_hull_meV_per_atom": 25, "magnetic_order": "none"}, "notes_on_the_results": {"notes": ["The plasma frequency is 3.29 eV at 10° from [101], 2.78 along b and 2.25 at 29° from the normal to the ab plane, with a root mean square of 2.81. On their own k-mesh, these sums have 0.50 states per eV and atom at the Fermi level.", "The resistivity times λ is 19.8 × 10⁻¹⁶ Ω m² at 12° from [101], 23.9 along b and 36.6 at 32° from the normal to the ab plane, with a harmonic mean of 25.1."]}, "run_times": {"this_property": ["r²SCAN single point with band energies, 11 runs (12 atoms, 192 k-points): from 12 s (bands at 80 k-points) to 69 s (bands at 1,566 k-points) on 16 vCPUs (AMD EPYC), summing to 7.1 min.", "BoltzTraP2, band interpolation and Boltzmann transport, 4 runs (12 atoms, 7 bands): from 3 s (80 irreducible k-points) to 11 s (1,589 irreducible k-points) on 4 vCPUs (AMD EPYC), summing to 22 s.", "BoltzTraP2, band interpolation and Boltzmann transport (12 atoms, 7 bands, 4,700 irreducible k-points): 47 s on 32 vCPUs (Intel Xeon).", "Together these used 2.3 vCPU-hours."]}}